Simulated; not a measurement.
{"fragment": "chd", "formula": "C6H8", "covered_by": "(Cp)*, 3 in the cell, or 1.9 a nm²", "abbreviations": {"chd": "1,3-cyclohexadiene, C6H8", "Cp": "cyclopentadienyl, C5H5"}, "face": "Ir(111)", "about": "Part of a network of reactions for the thermal atomic layer deposition of Ir on itself. The slab was cut from the crystal at rev-vdW-DF2's lattice (a = 3.859 Å), and is 11.1 Å thick, with its lowest 67% of atoms held. In rev-vdW-DF2's tests of this slab with Cl, CO and an adatom, a finer k-mesh than the energies' moved an energy of adsorption by up to 0.02 eV (1.0%), a wider cell (where the site was the same) by 0.05 eV (2.3%), and more held layers by 0.06 eV (2.9%), where the percentages are of those energies' mean size.", "method": "Plane-wave PAW DFT in our DFT code. rev-vdW-DF2 made the structures and vibrations, from starts that learned potentials proposed, and r²SCAN+rVV10, optB88-vdW and RPBE are single points on those structures. optB88-vdW is close kin to rev-vdW-DF2, so their agreement shows little. RPBE has no dispersion, so it binds large fragments too weakly, to the slab and to each other. A star marks what is adsorbed. Energies are electronic, with no zero-point energy unless they say so. PET-MAD ran with D3 dispersion. The slab is Ir150, with its lowest 100 atoms held, in a cell of 1.61 nm² by 27.5 Å, with a dipole correction. Its k-mesh is 2×2 shifted for structures and 3×3 shifted for energies, which are extrapolated from a Gaussian smearing of 0.2 eV. Each energy had a search for lower electronic states. rev-vdW-DF2's also tested for a magnet, and the other methods have spin only where it found one. In a bond or a structure the slab's atoms are marked (s) and the layer's (l), and z is from the slab's highest atom under the layer alone. Atoms count as bonded within 1.22 times the sum of their covalent radii plus 0.1 Å, and hollows of different stacking aren't told apart. Wavenumbers are with the slab held still, so by the reduced mass the stretch of a bond to one of its atoms is too low, by up to about half where that atom is much the lighter. The layer is held still too, so the stretch of a heavy atom's bond to one of its light atoms can be several times too low. The layer's copies are spectators, and whatever the equation names is added to them. Every structure has that same count, which stay whole on the slab but are arranged anew, and its energy is taken against the layer alone, as its own search arranged it, which needn't be the lowest way. What is added can squeeze the spectators into the rest of a small cell, which can cost more than on a wide face at this coverage. Only a metal atom that is added, bare or in a complex, may bond to spectators, and not if one of its ligands is their like. Any other bond to one counts as another species, and so as another step. Whether such a layer would form, or last at a process's temperature, isn't tested here.", "the_layer_alone_in_rev-vdW-DF2": {"copies_by_their_bonds": {"C to 1 Ir (×5)": 3}}, "known_errors": ["Against 9 binding energies of H, O and small molecules on Ru, Rh and Ir, derived from measurements, the mean absolute error was 0.33 eV (29% of the mean size) in rev-vdW-DF2, 0.49 (43%) in r²SCAN+rVV10, 0.33 (29%) in optB88-vdW and 0.29 (25%) in RPBE. In rev-vdW-DF2, all of them were too strong. RPBE's error is mostly that of NH₃ and two alkanes, which it binds too weakly or not at all. In rev-vdW-DF2, 7 differences between them of over 0.2 eV (0.61 on average) were 25% off, and 100% had the right sign. So rev-vdW-DF2 missed our pass mark (0.2 eV and 25%, with differences under 50% off and 85% right in sign). Trends between faces are barely tested. No measured case had a halogen, a precursor or a large ligand, or was on Mo or a compound.", "That check is of clean faces. Among spectators only two values were checked, water's binding among O on Ru and CO's barrier to burning among O on Rh (with 0.44 of a layer, against the measured 0.5), and the mean absolute error was 0.18 eV (20% of the mean size) in rev-vdW-DF2, 0.33 (37%) in r²SCAN+rVV10, 0.18 (21%) in optB88-vdW and 0.27 (30%) in RPBE. These are too few for a pass.", "A lower arrangement may exist. A fragment that is no step's reactant has seldom had such a start.", "Of 161 random states and tops on covered faces, a search twice as long from another seed found one lower by over 0.1 eV for 29 (18%), by 1.12 eV at most, and only a higher one for 25. It found one for 1 of the 2 that had none.", "In 14 random cases with no spin in the narrower cells, VASP's r²SCAN+rVV10 gave the saddles' heights over their two ends within 0.008 eV of this program's on average (1.0% of their mean size), and 0.04 eV at worst."], "search": "The learned potential PET-MAD relaxed 73 starts, and then 32 changes to the lowest. Some were set aside, as it broke up (3 starts). Another learned potential relaxed the lowest again. DFT relaxed 3 of the proposed structures.", "reaction": "chd(g) → chd*", "its_energy_eV": {"covered": {"rev-vdW-DF2": -2.16, "r²SCAN+rVV10": -2.56, "optB88-vdW": -2.06, "RPBE": -0.2, "range": "2.36 eV, 135% of their mean size (0.50 eV without RPBE)", "signs": "agree"}, "clean": {"rev-vdW-DF2": -2.53, "r²SCAN+rVV10": -2.96, "optB88-vdW": -2.38, "RPBE": -0.81}}, "rise_from_the_clean_face_eV": {"rev-vdW-DF2": 0.37, "r²SCAN+rVV10": 0.4, "optB88-vdW": 0.32, "RPBE": 0.6, "range": "0.28 eV, 66% of their mean size (0.08 eV without RPBE)", "signs": "agree"}, "in_rev-vdW-DF2": {"bonded": "C to 1 Ir (×4)", "bonded_on_the_clean_face": "C to 1 Ir (×4)", "bonds_to_the_slab_Å": {"C1–Ir(s)": [2.15], "C3–Ir(s)": [2.24], "C5–Ir(s)": [2.18], "C13–Ir(s)": [2.14]}, "own_bonds_Å": {"C1–C3": 1.47, "C3–C5": 1.43, "C5–C7": 1.51, "C7–C10": 1.53, "C1–C13": 1.51, "C10–C13": 1.53}, "bader_charge_e": -0.24, "bader_charges_e": {"C1": -0.08, "C3": -0.09, "C5": -0.07, "C7": 0.04, "C10": 0.05, "C13": -0.08}, "work_function_eV": {"the_layer_alone": 4.04, "with_it": 3.79}, "wavenumbers_cm-1": "119 126 165 237 238 350 416 446 518 538 599 718 811 826 853 870 887 913 945 977 1026 1049 1067 1123 1146 1183 1236 1270 1300 1307 1344 1375 1402 1414 2634 2858 2905 2917 2932 2949 2973 3021", "to_the_nearest_spectators_Å": ["H8–H(l) 2.11", "H2–H(l) 2.17", "H14–H(l) 2.29"], "structure_Å": "C1 0.00 0.00 1.91; H2 0.13 -0.89 2.55; C3 -1.33 0.63 2.00; H4 -2.18 -0.04 2.19; C5 -1.52 2.03 2.17; H6 -2.53 2.35 2.44; C7 -0.41 2.90 2.71; H8 -0.23 3.76 2.00; H9 -0.75 3.39 3.64; C10 0.89 2.14 2.95; H11 0.85 1.68 3.96; H12 1.76 2.82 2.95; C13 1.13 1.01 1.95; H14 2.07 0.49 2.20; Ir(s) -0.08 -0.70 -0.13; Ir(s) -1.51 1.66 0.02; Ir(s) 1.31 1.62 -0.09; H(l) 1.33 5.08 2.51; H(l) -0.15 -3.04 2.40; H(l) 4.27 -0.05 2.49"}, "notes": ["Some of the clean face's values are from a cell of another width."], "run_times": ["a search for a fragment's layers with the learned potential PET-MAD (230 atoms): 4,885 s on 16 vCPUs (AMD EPYC).", "anneals by molecular dynamics, and relaxations with a learned potential, and not DFT (180 atoms): 146 s on one shared H100.", "relaxations with a learned potential, and not DFT, 2 runs (180 to 194 atoms): 1 to 2 s each on one shared H100.", "rev-vdW-DF2 relaxation of a slab in our DFT code, 7 runs (180 to 194 atoms): 193 to 403 s each on 16 vCPUs (AMD EPYC, Intel Xeon).", "a run of our DFT code that needed more memory, 3 runs (180 to 194 atoms): 338 to 510 s each on 16 vCPUs (AMD EPYC, Intel Xeon).", "rev-vdW-DF2 single point on a slab in our DFT code, with a search for lower electronic states, 3 runs (180 to 194 atoms): 884 to 968 s each on 32 vCPUs (AMD EPYC, Intel Xeon).", "a search for a fragment's poses with the learned potential PET-MAD (164 atoms): 1,058 s on 16 vCPUs (AMD EPYC).", "a search for a fragment's poses among spectators with the learned potential PET-MAD (194 atoms): 786 s on 16 vCPUs (AMD EPYC).", "r²SCAN+rVV10 single point on a slab in our DFT code, with a search for lower electronic states, 2 runs (180 to 194 atoms): 874 to 1,218 s each on 16 vCPUs (Intel Xeon).", "optB88-vdW single point on a slab in our DFT code, with a search for lower electronic states, 2 runs (180 to 194 atoms): 444 to 731 s each on 16 vCPUs (Intel Xeon).", "RPBE single point on a slab in our DFT code, with a search for lower electronic states, 2 runs (180 to 194 atoms): 190 to 559 s each on 16 vCPUs (AMD EPYC, Intel Xeon).", "rev-vdW-DF2 single point on a slab in our DFT code, with a search for lower electronic states (180 atoms): 213 s on 16 vCPUs (Intel Xeon).", "rev-vdW-DF2 force constants of an adsorbate by finite differences in our DFT code, 3 runs (194 atoms): 1,350 to 2,507 s each on 16 vCPUs (AMD EPYC)."]}